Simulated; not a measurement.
{"formula": "Mn3CoRh2As3", "space_group": "Amm2", "property": "Bader charges", "method": {"name": "r²SCAN, with Bader's analysis of the density", "program": "our DFT code", "known_error": "In our tests on over 100 crystals, our DFT code's and VASP's mean charges of an element differed by 0.01 e in the median, and by about 0.3 e at most, in perchlorates, where our DFT code's match a calculation with all the electrons."}, "notes": ["Sites are numbered by element in the order of the structure's list, and are given only where an element's atoms differ by 0.05 e or more.", "A Bader charge is not an oxidation state: in a salt it's usually smaller, and in an alloy it also counts how the atoms share the space.", "Our own script averages the atoms' charges, and gives any maximum of the density on a bond between two like atoms of a non-metal or metalloid to those atoms.", "Electrons between the atoms, as in an electride, count as an atom's unless the density has a maximum there.", "The remaining notes are on the crystal's structure and ground state.", "r²SCAN puts the magnetic metals Cr, Fe and Co too low in energy beside many of their compounds, so one that has been made can seem unstable, most of all where that element is among its competing phases.", "r²SCAN can give a metal moments that are too large, or that the real one lacks, and can choose the wrong order.", "r²SCAN's large moments on Mn made several metals' volumes over 5% too large in our tests."], "values": {"mean_charges_e": {"Mn": 0.94, "Co": 0.06, "Rh": -0.48, "As": -0.64}, "charges_of_unlike_sites_e": {"As1": -0.48, "As2": -0.71}, "mean_basin_volumes_Å3": {"Mn": 11.1, "Co": 11.9, "Rh": 16.7, "As": 17.1}}, "structure": {"cell": {"a": 3.68, "b": 11.144, "c": 6.345}, "sites": [["Mn", "2a", 0, 0, 0], ["Mn", "4d", 0, 0.2072, 0.3947], ["Co", "2b", 0.5, 0, 0.3356], ["Rh", "4e", 0.5, 0.1292, 0.7241], ["As", "2a", 0, 0, 0.572], ["As", "4e", 0.5, 0.1621, 0.1051]], "relaxed_in": "r²SCAN", "starting_structure": "a calculated one from the Materials Project"}, "ground_state": {"method": "r²SCAN", "program": "our DFT code", "energy_above_hull_meV_per_atom": 15, "magnetic_order": "ferrimagnetic"}, "run_times": {"this_property": ["Our DFT code, r²SCAN single point with Bader charges (9 atoms, 768 k-points, spin-polarised): 84 s on 16 vCPUs (AMD EPYC)."]}}